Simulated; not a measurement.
{"formula": "C11H13Br2N3Ni", "space_group": "P-1", "property": "electric field gradients and quadrupole couplings", "method": {"name": "r²SCAN+rVV10", "program": "our DFT code", "known_error": "In our tests on 74 crystals, none a known magnet or with a U, 83 quadrupole couplings lay typically 10% from the measured ones, but small ones can be far off, and in four salts with nearly degenerate d orbitals Fe's Mössbauer splittings were mostly 1.6 to 3 times too large."}, "notes": ["The gradients are for atoms at rest. Vzz is the tensor's principal value of largest size. A coupling is the size of eQVzz/h, for the isotope's tabulated quadrupole moment Q (Stone, IAEA, INDC(NDS)-0833, 2021). A site's number counts its element's sites in the structure's order.", "The gradient at Ni is less sure than the known error says. In our repeats of gradients over 0.3 × 10²¹ V/m² that passed our other checks, our DFT code's and VASP's sizes differed by over a quarter at 17 of 48 sites of Ni and 12 of 44 of Ir, against 4% of all others.", "The gradients are those of the magnetic state, whose order, uneven filling of the orbitals or slight distortion can give a site a gradient or an asymmetry that the structure's symmetry forbids. Where it makes a site's atoms differ, the largest is given. An NQR line leaves out the hyperfine field of that order, which would split it.", "Our tests had no ²H, and no ¹⁴N in a molecule. Where water or a CH₃, NH₃ or NH₄ group turns, a measured coupling is an average, and can be far smaller.", "The remaining notes are on the crystal's structure and ground state.", "Without a U, the gap in r²SCAN+rVV10 of a compound with moments on an open d shell can be several times too narrow.", "r²SCAN+rVV10 can choose the wrong magnetic order, or give one to a crystal that really has none."], "caution": "Some of these results are doubtful; see the notes after them.", "values": {"sites": {"N1": {"Vzz_1e21_V_per_m2": -8.28, "asymmetry": 0.5, "isotope": "14N", "quadrupole_coupling_size_MHz": 4.09, "highest_NQR_line_MHz": 3.59}, "N2": {"Vzz_1e21_V_per_m2": 8.16, "asymmetry": 0.12, "isotope": "14N", "quadrupole_coupling_size_MHz": 4.03, "highest_NQR_line_MHz": 3.14}, "N3": {"Vzz_1e21_V_per_m2": -6.22, "asymmetry": 0.15, "isotope": "14N", "quadrupole_coupling_size_MHz": 3.08, "highest_NQR_line_MHz": 2.42}, "H1": {"Vzz_1e21_V_per_m2": 2.76, "asymmetry": 0.04, "isotope": "2H", "quadrupole_coupling_size_MHz": 0.191, "highest_NQR_line_MHz": 0.145}, "H2": {"Vzz_1e21_V_per_m2": 2.6, "asymmetry": 0.07, "isotope": "2H", "quadrupole_coupling_size_MHz": 0.18, "highest_NQR_line_MHz": 0.138}, "H3": {"Vzz_1e21_V_per_m2": 2.56, "asymmetry": 0.08, "isotope": "2H", "quadrupole_coupling_size_MHz": 0.177, "highest_NQR_line_MHz": 0.136}, "H4": {"Vzz_1e21_V_per_m2": 2.76, "asymmetry": 0.04, "isotope": "2H", "quadrupole_coupling_size_MHz": 0.19, "highest_NQR_line_MHz": 0.145}, "H5": {"Vzz_1e21_V_per_m2": 2.75, "asymmetry": 0.04, "isotope": "2H", "quadrupole_coupling_size_MHz": 0.19, "highest_NQR_line_MHz": 0.145}, "H6": {"Vzz_1e21_V_per_m2": 2.84, "asymmetry": 0.07, "isotope": "2H", "quadrupole_coupling_size_MHz": 0.196, "highest_NQR_line_MHz": 0.15}, "H7": {"Vzz_1e21_V_per_m2": 2.8, "asymmetry": 0.04, "isotope": "2H", "quadrupole_coupling_size_MHz": 0.193, "highest_NQR_line_MHz": 0.147}, "H8": {"Vzz_1e21_V_per_m2": 2.8, "asymmetry": 0.03, "isotope": "2H", "quadrupole_coupling_size_MHz": 0.193, "highest_NQR_line_MHz": 0.146}, "H9": {"Vzz_1e21_V_per_m2": 2.81, "asymmetry": 0.05, "isotope": "2H", "quadrupole_coupling_size_MHz": 0.194, "highest_NQR_line_MHz": 0.148}, "H10": {"Vzz_1e21_V_per_m2": 3.01, "asymmetry": 0.08, "isotope": "2H", "quadrupole_coupling_size_MHz": 0.208, "highest_NQR_line_MHz": 0.16}, "H11": {"Vzz_1e21_V_per_m2": 2.73, "asymmetry": 0.04, "isotope": "2H", "quadrupole_coupling_size_MHz": 0.188, "highest_NQR_line_MHz": 0.143}, "H12": {"Vzz_1e21_V_per_m2": 2.73, "asymmetry": 0.07, "isotope": "2H", "quadrupole_coupling_size_MHz": 0.189, "highest_NQR_line_MHz": 0.144}, "H13": {"Vzz_1e21_V_per_m2": 2.73, "asymmetry": 0.07, "isotope": "2H", "quadrupole_coupling_size_MHz": 0.189, "highest_NQR_line_MHz": 0.145}, "Ni": {"Vzz_1e21_V_per_m2": -2.82, "asymmetry": 0.65, "isotope": "61Ni", "quadrupole_coupling_size_MHz": 11.1, "highest_NQR_line_MHz": 5.91}, "C1": {"Vzz_1e21_V_per_m2": 3.25, "asymmetry": 0.47}, "C2": {"Vzz_1e21_V_per_m2": -2.78, "asymmetry": 0.15}, "C3": {"Vzz_1e21_V_per_m2": 1.17, "asymmetry": 0.42}, "C4": {"Vzz_1e21_V_per_m2": -2.38, "asymmetry": 0.74}, "C5": {"Vzz_1e21_V_per_m2": 1.04, "asymmetry": 0.17}, "C6": {"Vzz_1e21_V_per_m2": 1.11, "asymmetry": 0.24}, "C7": {"Vzz_1e21_V_per_m2": 2.28, "asymmetry": 0.9}, "C8": {"Vzz_1e21_V_per_m2": 3.25, "asymmetry": 0.06}, "C9": {"Vzz_1e21_V_per_m2": 3.79, "asymmetry": 0.08}, "C10": {"Vzz_1e21_V_per_m2": 3.01, "asymmetry": 0.18}, "C11": {"Vzz_1e21_V_per_m2": 3.22, "asymmetry": 0.92}, "Br1": {"Vzz_1e21_V_per_m2": -13.2, "asymmetry": 0.95, "Vzz_axis": "at 85° to its shortest bond (to Ni)", "isotope": "79Br", "quadrupole_coupling_size_MHz": 98.8, "highest_NQR_line_MHz": 56.3}, "Br2": {"Vzz_1e21_V_per_m2": 22.4, "asymmetry": 0.31, "Vzz_axis": "towards a neighbouring Ni", "isotope": "79Br", "quadrupole_coupling_size_MHz": 167, "highest_NQR_line_MHz": 84.8}}}, "structure": {"cell": {"a": 7.368, "b": 8.63, "c": 10.758, "alpha": 72.03, "beta": 73.13, "gamma": 84.02}, "sites": [["N", "2i", 0.0365, 0.4289, 0.2003], ["N", "2i", 0.0657, 0.2675, 0.2097], ["N", "2i", 0.3304, 0.7301, 0.6565], ["H", "2i", 0.0408, 0.7624, 0.046], ["H", "2i", 0.0714, 0.5684, 0.5992], ["H", "2i", 0.1038, 0.3859, 0.724], ["H", "2i", 0.1786, 0.0181, 0.1015], ["H", "2i", 0.2046, 0.7365, 0.1416], ["H", "2i", 0.1968, 0.2685, 0.411], ["H", "2i", 0.2846, 0.7487, 0.9669], ["H", "2i", 0.2433, 0.5698, 0.3668], ["H", "2i", 0.3682, 0.1266, 0.9703], ["H", "2i", 0.3977, 0.4486, 0.9396], ["H", "2i", 0.3899, 0.0462, 0.1382], ["H", "2i", 0.4289, 0.3332, 0.6874], ["H", "2i", 0.4801, 0.0892, 0.3845], ["Ni", "2i", 0.1109, 0.8963, 0.648], ["C", "2i", 0.1073, 0.5184, 0.6963], ["C", "2i", 0.1653, 0.5221, 0.0929], ["C", "2i", 0.1738, 0.7013, 0.0604], ["C", "2i", 0.2141, 0.2589, 0.1044], ["C", "2i", 0.2799, 0.4159, 0.0293], ["C", "2i", 0.2917, 0.1034, 0.0773], ["C", "2i", 0.3046, 0.5714, 0.6764], ["C", "2i", 0.3358, 0.32, 0.3832], ["C", "2i", 0.362, 0.4842, 0.3601], ["C", "2i", 0.4553, 0.4605, 0.6705], ["C", "2i", 0.4933, 0.2175, 0.3716], ["Br", "2i", 0.1467, 0.8838, 0.4128], ["Br", "2i", 0.22, 0.0589, 0.7577]], "relaxed_in": "r²SCAN+rVV10", "starting_structure": "a measured one from the Crystallography Open Database"}, "ground_state": {"method": "r²SCAN+rVV10", "program": "our DFT code", "energy_above_hull_meV_per_atom": 192, "magnetic_order": "antiferromagnetic"}, "notes_on_the_results": {"notes": ["By Löwdin's projections, Br1's p orbital along the axis of Vzz holds 1.93 electrons, and the two across it 1.82 each on average; Br2's p orbital along the axis of Vzz holds 1.76 electrons, and the two across it 1.94 each on average. These counts move charge from anions to cations, so they compare only between sites with like neighbours, and to about 0.03 electron. In our tests an imbalance of under 0.2 electron followed the gradient poorly.", "Where the asymmetry is near 1, Vzz's sign and axis say little."]}, "run_times": {"this_property": ["Our DFT code, r²SCAN+rVV10 single point with electric field gradients (120 atoms, 48 k-points, spin-polarised): 6.0 min on 16 vCPUs (AMD EPYC).", "Our DFT code, r²SCAN+rVV10 single point (120 atoms, 48 k-points, spin-polarised): 5.5 min on 16 vCPUs (AMD EPYC).", "Together these used 3.1 vCPU-hours."]}}